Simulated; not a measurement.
{"material": "amorphous Al₅₄Hf₃₂Ta₁₄ oxide", "nominal_atomic_percent": {"Al": 19.29, "Hf": 11.43, "O": 64.29, "Ta": 5.0}, "how_its_cells_were_made": "The learned potential PET-MAD-S 1.6 cooled 6 melts of about 99 atoms (starting temperature 4000 to 4400 K) at 89 to 96 K/ps, with its pressure corrected to DFT's, to 45% of their starting temperature, and then to 300 K in a few ps. VASP, in r²SCAN+rVV10 without spin, then relaxed each glass's atoms and volume at 0 K. Springs kept the hot anions from pairing. So fast a quench leaves more disorder than a real glass has, and the composition may really crystallise or unmix.", "cells": 6, "density": {"method": "The volume that VASP's r²SCAN+rVV10 gave after the learned potential's quench.", "known_error": "It was 4% from the measured density (root mean square) in 45 oxide glasses and dense films.", "g_per_cm3": 6.31}, "thermal_conductivity": {"method": "Calculated by the harmonic theory of Allen and Feldman, in r²SCAN+rVV10 without spin, by our plane-wave PAW DFT code. That relaxed each cell's atoms again at its volume, to 0.003 eV/Å, and found its force constants by perturbation theory, at 500 eV and Γ. They were interpolated to 4×4×4 wavevectors, with the long-ranged forces of the Born charges. A mode's diffusivity sums its couplings to the others by the heat flux, and we gave that sum's delta function a Gaussian's standard deviation of 1.3 to 1.4 meV, which is four spacings of the lower half of the modes. The modes have Bose–Einstein statistics, and the structure is frozen at every temperature. Anharmonicity, the long free paths of sound waves, any electrons' heat and a film's interfaces are left out.", "known_error": "It usually reads low, and it failed its check on films. For about 55 bulk oxide glasses at room temperature, it gave a median 0.8 of the measured value, and 0.65 to 1.1 for eight in ten. About a quarter of those were measured as diffusivities, which we multiplied by our own heat capacities. For 19 oxide and nitride films the median was 0.8 too, but that range was 0.5 to 1.6, and it predicted the changes between one laboratory's films no better than assuming none. In–Zn and In–Ga–Zn oxides read 0.45 to 0.75, and no oxide of Hf or Zr could be checked. Other temperatures are nearly unchecked, and the cold values can be much lower still, as Si₃N₄'s was at 100 K.", "numerical_tests": "In tests on three to fourteen oxide cells each, other k-points, a higher cutoff or HSE06 moved the value at 300 K by under 2%. Twice the atoms moved Al₂O₃'s by 2%, and SiO₂'s by −1 ± 8%. VASP's force constants, with our own sum, agreed within 3% in two cells.", "cautions": ["Some of these results are doubtful; see the notes after them."], "at_300_k_w_per_m_k": 0.874, "its_standard_error_over_the_cells": 0.03, "by_cell_at_300_k_w_per_m_k": {"1": 0.929, "2": 0.785, "3": 0.923, "4": 0.95, "5": 0.815, "6": 0.84}, "thermal_diffusivity_at_300_k_mm2_per_s": 0.358, "by_temperature_w_per_m_k": {"100 K": 0.367, "150 K": 0.545, "200 K": 0.686, "250 K": 0.793, "300 K": 0.874, "400 K": 0.978, "500 K": 1.04, "600 K": 1.08}, "notes_on_the_results": {"cautions": ["In cell 1, some interpolated modes away from Γ are imaginary, and are left out."]}}, "minimum_thermal_conductivity": {"method": "Cahill and Pohl's formula, for comparison, with the speeds of sound from Voigt's averages of VASP's r²SCAN+rVV10 elastic constants. For those a learned potential proposed how the ions follow a strain.", "known_error": "For about 75 oxides and nitrides, the value at 300 K was a median 1.0 times the measured one, and 0.7 to 1.6 for eight in ten. Such cells' Young's moduli average about a fifth under the measured ones, so the speeds are probably a tenth low.", "longitudinal_and_transverse_speeds_km_per_s": [5.5, 2.96], "at_300_k_w_per_m_k": 1.1, "at_high_temperature_w_per_m_k": 1.2}, "thermodynamics": {"method": "Our harmonic sums over the same r²SCAN+rVV10 modes of our DFT code, at constant volume.", "known_error": "They weren't checked against measurements. They leave out anharmonicity, expansion, the glass transition and the configurational entropy.", "heat_capacity_j_per_g_k": {"100 K": 0.139, "150 K": 0.221, "200 K": 0.289, "250 K": 0.344, "300 K": 0.386, "400 K": 0.442, "500 K": 0.476, "600 K": 0.497}, "vibrational_entropy_at_300_k_j_per_k_and_mole_of_atoms": 16.8, "zero_point_energy_mev_per_atom": 79.9}, "vibrations": {"method": "Our sums over the same harmonic r²SCAN+rVV10 modes and Allen–Feldman diffusivities of our DFT code, with the cells pooled. A participation ratio is 1 where all atoms share a mode's energy equally.", "known_error": "They weren't checked against measurements. In four cells of various glasses, VASP's wavenumbers agreed within about 5 cm⁻¹ (root mean square). So small a cell describes the lowest band poorly, and overstates a localised mode's participation ratio.", "columns": ["per cent of the modes", "their mean diffusivity in mm²/s", "per cent of the conductivity at 300 K", "their mean participation ratio at Γ", "per cent of the infrared intensity at Γ, by the Born charges of every cell"], "by_wavenumber_per_cm": {"0 to 100": [6.9, 0.574, 15.7, 0.18, 0.6], "100 to 200": [14.1, 0.366, 19.8, 0.29, 3.3], "200 to 300": [14.5, 0.363, 18.8, 0.42, 9.2], "300 to 400": [13.9, 0.367, 16.3, 0.41, 14.4], "400 to 500": [12.9, 0.323, 11.5, 0.37, 15.8], "500 to 600": [11.6, 0.284, 7.7, 0.33, 18.9], "600 to 700": [9.4, 0.27, 4.8, 0.3, 16.4], "700 to 800": [7.8, 0.281, 3.3, 0.26, 11.6], "800 to 900": [6.2, 0.243, 1.8, 0.18, 6.8], "900 to 1000": [2.3, 0.16, 0.3, 0.09, 2.5], "1000 to 1100": [0.4, 0.063, 0.0, 0.03, 0.5]}}, "dielectric_response": {"method": "Perturbation theory in r²SCAN+rVV10 by our DFT code, on a shifted 2×2×2 mesh, with the ions' part from the harmonic modes at Γ. One soft mode can dominate that part in a cell, so these are medians over every cell.", "known_error": "These weren't themselves checked against measurements. In 356 oxide cells both constants were a median 2% above those of a method in VASP, whose static constant erred by about 25% against measured oxides. That one was 1.6 to 1.8 times too high for five of nine films with much La or Zr, and only 0.4 to 0.6 of the four highest measured constants, those of Nb₂O₅, SrTa₂O₆, LaLuO₃ and a bismuth borate.", "electronic_dielectric_constant": 3.61, "static_dielectric_constant": 14.0, "mean_born_charges_e": {"Al": 2.95, "Hf": 4.78, "O": -2.15, "Ta": 5.42}}, "run_times": ["r²SCAN+rVV10 relaxation, perturbation theory with a field and Allen–Feldman sums in our DFT code, 6 runs (98 to 101 atoms): 504 to 568 s each on 16 vCPUs (AMD EPYC)."]}